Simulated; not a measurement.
{"formula": "Ba4Ga6O12S", "space_group": "I-43m", "property": "band gap", "method": {"name": "HSE06, without phonons or spin–orbit coupling, but for the values that name the coupling", "program": "dft", "known_error": "In our tests on 31 oxides and halides of Zn, Cd, Ga, In, Ge, Sn or Sb, HSE06's gap was nearly always narrower than the measured one, by 0.55 eV on average."}, "structure": {"cell": {"a": 9.729}, "sites": [["Ba", "8c", 0.1849, 0.1849, 0.1849], ["Ga", "12d", 0.25, 0.5, 0], ["O", "24g", 0.1577, 0.1577, 0.4543], ["S", "2a", 0, 0, 0]], "relaxed_in": "r²SCAN", "starting_structure": "a calculated one from the Open Quantum Materials Database"}, "values": {"band_gap_eV": 3.51, "gap_type": "direct", "valence_top_at": "Γ", "conduction_bottom_at": "Γ", "least_direct_gap_eV": 3.51, "band_gap_with_spin_orbit_eV": 3.51}, "ground_state": {"method": "r²SCAN", "program": "dft", "energy_above_hull_meV_per_atom": 40, "band_gap_eV": 2.76, "magnetic_order": "none"}, "notes_on_the_results": {"notes": ["The valence bands are as high at N, to within 0.01 eV.", "Spin–orbit coupling doesn't change the gap in r²SCAN on this structure, and so is taken not to change HSE06's."]}, "run_times": {"this_property": ["HSE06 single point with band energies (23 atoms, 3×3×3 k-mesh, bands at 3 k-points): 61 s on 16 vCPUs (AMD EPYC).", "r²SCAN+SOC single point with band energies (23 atoms, 3×3×3 k-mesh, with a search for the band edges over many further k-points): 59 s on 16 vCPUs (AMD EPYC).", "Together these used 32 vCPU-minutes.", "Of these, the runs added for a study of the band edges with spin–orbit coupling (methods run: r²SCAN+SOC) used 16 vCPU-minutes.", "A calculation may also rest on runs that weren't added for it."]}}